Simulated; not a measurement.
{"formula": "Nb3Rh3Ir2", "space_group": "Pmmm", "property": "plasma frequency and Fermi velocity", "method": {"name": "r²SCAN", "program": "The DFT code and BoltzTraP2 26.3.1", "known_error": "In our tests on 28 metals, its plasma frequencies missed the measured ones by 13% in the median and were mostly too high, most of all in the magnets Fe and FeSn, at 1.7 and 2.6 times the measured."}, "notes": ["BoltzTraP2 interpolated the bands from 4913 irreducible k-points. The sums over the Fermi surface are at 300 K, without spin–orbit coupling. The plasma frequency is Drude's, unscreened. All electrons are taken to have one mean free path λ, which isn't calculated. Correlations that make electrons heavier are left out."], "structure": {"cell": {"a": 3.864, "b": 3.903, "c": 8.064}, "sites": [["Nb", "1a", 0, 0, 0], ["Nb", "2r", 0, 0.5, 0.2642], ["Rh", "1c", 0, 0, 0.5], ["Rh", "1f", 0.5, 0.5, 0], ["Rh", "1h", 0.5, 0.5, 0.5], ["Ir", "2s", 0.5, 0, 0.2548]], "relaxed_in": "r²SCAN", "starting_structure": "a calculated one from the Alexandria database"}, "values": {"plasma_frequency_eV": 4.89, "rms_fermi_velocity_1e5_m_per_s": 4.22, "resistivity_times_mean_free_path_1e-16_ohm_m2": 10.3, "lowest_plasma_frequency_eV": 3.95, "highest_plasma_frequency_eV": 5.42, "resistivity_times_mean_free_path_along_best_axis_1e-16_ohm_m2": 8.21, "resistivity_times_mean_free_path_along_worst_axis_1e-16_ohm_m2": 14.6}, "ground_state": {"method": "r²SCAN", "program": "dft", "energy_above_hull_meV_per_atom": 28, "magnetic_order": "none"}, "notes_on_the_results": {"notes": ["The plasma frequency is 5.42 eV along b, 5.16 along a and 3.95 along c, with a root mean square of 4.89. On their own k-mesh, these sums have 0.78 states per eV and atom at the Fermi level.", "The resistivity times λ is 8.21 × 10⁻¹⁶ Ω m² along b, 9.96 along a and 14.6 along c, with a harmonic mean of 10.3."]}, "run_times": {"this_property": ["r²SCAN single point with band energies (8 atoms, 392 k-points, bands at 117 k-points): 20 s on 4 vCPUs (AMD EPYC).", "r²SCAN single point with band energies, 12 runs (8 atoms, 392 k-points): from 7 s (bands at 294 k-points) to 44 s (bands at 1,228 k-points) on 16 vCPUs (AMD EPYC), summing to 3.6 min.", "BoltzTraP2, band interpolation and Boltzmann transport, 4 runs (8 atoms, 8 bands): from 7 s (117 irreducible k-points) to 21 s (1,878 irreducible k-points) on 4 vCPUs (Intel Xeon), summing to 47 s.", "BoltzTraP2, band interpolation and Boltzmann transport (8 atoms, 8 bands, 4,913 irreducible k-points): 76 s on 32 vCPUs (AMD EPYC).", "Together these used 1.7 vCPU-hours."]}}